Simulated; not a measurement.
{"formula": "ScSI", "space_group": "Pmmn", "property": "relaxed structure and ground state", "method": {"name": "BEEF-vdW", "program": "VASP 6.6.1", "in_general": "The crystal is relaxed with density functional theory in VASP, a plane-wave PAW code, using BEEF-vdW, a nonlocal van der Waals functional that was trained on molecules, solids and surfaces, with spin. DFT starts from a learned potential's guess (PET-MAD or PET-OMat) where that lies near the starting structure, and from the starting structure too where the guess goes far. A few collinear magnetic orders are tried wherever a moment survives, and the relaxation keeps the starting symmetry unless such an order lowers it. All this is at 0 K, for perfectly ordered crystals, without zero-point energy, spin–orbit coupling or a Hubbard U. VASP gives the energies, forces and stresses, and our own optimiser moves the atoms and the cell, with the stress corrected for the finite cutoff.", "caveats": ["Spin–orbit coupling, which is left out, may narrow this gap. In our tests on 207 iodides, pooled over methods from PBE and r²SCAN to hybrids and G₀W₀, it took 0.2 eV off the gap in the median, and up to 0.5."]}, "structure": {"origin_choice": 2, "cell": {"a": 3.954, "b": 5.103, "c": 9.601}, "sites": [["Sc", "2a", 0.25, 0.25, 0.1068], ["S", "2b", 0.25, 0.75, 0.0685], ["I", "2b", 0.25, 0.75, 0.6702]], "relaxed_in": "BEEF-vdW", "starting_structure": "a calculated one, made by putting other elements into a structure from the Materials Project or the Crystallography Open Database and relaxing it with the learned potential PET-OMat", "before_relaxation": {"space_group": "Pmmn", "origin_choice": 2, "cell": {"a": 3.927, "b": 5.105, "c": 10.147}, "sites": [["Sc", "2a", 0.25, 0.25, 0.0992], ["S", "2b", 0.25, 0.75, 0.0671], ["I", "2b", 0.25, 0.75, 0.6909]]}}, "values": {"volume_Å3_per_atom": 32.29, "density_g_per_cm3": 3.5, "formation_energy_eV_per_atom": -1.676, "band_gap_eV": 1.84, "least_direct_gap_eV": 1.84, "magnetic_order": "none"}, "notes_on_the_results": {"notes": ["Relaxed ScSI: space group Pmmn, 6 atoms in the primitive cell, 32.29 Å³ per atom, 3.50 g/cm³", "Neighbours: Sc has 4 S (2 at 2.58 and 2 at 2.60 Å) and 2 I at 2.91 Å [ScS₄I₂ octahedron, angles 85 to 99°]. S has 4 Sc (2 at 2.58 and 2 at 2.60 Å). I has 2 Sc at 2.91 Å (85° apart). The shortest Sc–Sc distance is 3.82 Å.", "The strongest bonds, judged by their lengths, form layers, and the shortest contact between those is I–I at 4.59 Å.", "DFT ends in this structure both from the starting structure and from a learned potential's guess.", "Formation energy: −1.676 eV per atom, from hcp Sc (space group P6_3/mmc, ferromagnetic in BEEF-vdW, unlike the real metal), orthorhombic S₈ (space group Fddd) and solid I₂ (space group Cmce).", "Magnetism: no moments survive from a start with parallel spins.", "Band gap (BEEF-vdW): 1.84 eV, direct, at Γ. Spin–orbit coupling, which is left out, may narrow this gap. In our tests on 207 iodides, pooled over methods from PBE and r²SCAN to hybrids and G₀W₀, it took 0.2 eV off the gap in the median, and up to 0.5."]}, "run_times": {"this_calculation": ["VASP, BEEF-vdW single point, 2 runs (6 atoms, 24 k-points, spin-polarised, light settings): 29 to 75 s each on 16 vCPUs.", "The learned potential PET-OMat, finite-difference Hessian to precondition DFT's relaxation, 3 runs (6 atoms): 9 to 11 s each on 4 vCPUs (AMD EPYC), summing to 29 s.", "VASP, BEEF-vdW relaxation, 3 runs (6 atoms): from 1.7 min (18 k-points, 4 steps) to 2.2 min (24 k-points, 4 steps) on 16 vCPUs, summing to 5.8 min.", "VASP, BEEF-vdW single point with band energies (6 atoms, 48 k-points, bands at 92 k-points): 67 s on 16 vCPUs (Intel Xeon).", "Together these used 2.3 vCPU-hours."]}}